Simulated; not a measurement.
{"formula": "BaCaSi", "space_group": "P4/nmm", "property": "elastic stiffness", "method": {"name": "r²SCAN, from the stresses under strains of about 1% with the atoms relaxed, at 0 K", "program": "dft", "known_error": "In our tests of r²SCAN on semiconductors and insulators without moments, the bulk modulus was typically 6% from the measured one (167 crystals), and the shear modulus 4%, mostly too high (57). The strained cells have tetrahedra with Blöchl's correction."}, "notes": ["The constants are the independent ones, in Voigt's notation, with x along a and y in the plane of a and b.", "The first three moduli are a polycrystal's, as Hill's means of Reuss's and Voigt's bounds, and they give the sound speeds and the Debye temperature. The hydrostatic bulk modulus is a single crystal's, in the limit of zero pressure. The minimum conductivity is Cahill's estimate of what vibrations alone would carry in the same solid fully disordered, at high temperature, and isn't the crystal's.", "An elastically stable crystal can still have unstable vibrations."], "caution": "The crystal's structure or ground state is in some doubt; see the notes after the results.", "structure": {"origin_choice": 2, "cell": {"a": 5.058, "c": 7.921}, "sites": [["Ba", "2c", 0.25, 0.25, 0.3632], ["Ca", "2a", 0.75, 0.25, 0], ["Si", "2c", 0.25, 0.25, 0.7825]], "relaxed_in": "r²SCAN", "starting_structure": "a calculated one from the Alexandria database"}, "values": {"bulk_modulus_GPa": 32.2, "shear_modulus_GPa": 17.8, "young_modulus_GPa": 45.0, "poisson_ratio": 0.27, "elastically_stable": true, "elastic_constants_GPa": {"C11": 63.4, "C12": 5.8, "C13": 23.7, "C33": 57.8, "C44": 12.9, "C66": 24.2}, "density_g_per_cm3": 3.37, "hydrostatic_bulk_modulus_GPa": 32.0, "bulk_modulus_bounds_GPa": [32.0, 32.3], "shear_modulus_bounds_GPa": [16.8, 18.8], "universal_anisotropy_index": 0.6, "bulk_over_shear_modulus": 1.81, "young_moduli_along_x_y_z_GPa": [53.4, 53.4, 41.6], "linear_compressibilities_along_x_y_z_per_TPa": [11.9, 11.9, 7.58], "longitudinal_sound_speed_km_per_s": 4.07, "transverse_sound_speed_km_per_s": 2.3, "mean_sound_speed_km_per_s": 2.56, "debye_temperature_K": 235, "minimum_lattice_thermal_conductivity_W_per_m_K": 0.46}, "ground_state": {"method": "r²SCAN", "program": "dft", "energy_above_hull_meV_per_atom": 0, "magnetic_order": "none"}, "notes_on_the_results": {"notes": ["The remaining notes are on the crystal's structure and ground state.", "In r²SCAN, a gap as narrow as this crystal's is often half the real one, or less."]}, "run_times": {"this_property": ["r²SCAN relaxation in a fixed cell for the elastic constants, 4 runs (6 atoms, 1,764 k-points, 4 steps): 28 to 47 s each on 16 vCPUs (Intel Xeon), summing to 2.5 min."]}}